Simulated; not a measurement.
{"formula": "YNiSiC", "space_group": "P4/nmm", "property": "optical response and colour of a metal", "method": {"name": "r²SCAN", "program": "dft", "known_error": "In our tests on 21 metals, its reflectance near 633 nm missed the measured one by 4 percentage points in the median, but by 19 to 28 in copper, TiN and AuAl₂, and in an earlier test by 38 in VN."}, "notes": ["The spectrum is that of independent particles, without local fields or spin–orbit coupling. The free electrons' damping isn't calculated, but taken as 0.1 eV. The transitions between bands are smeared by 0.1 eV, and their lifetimes, which would smooth peaks and dips, are left out.", "A reflectance is a flat surface's at normal incidence, and the colour is that of its mirror reflection in daylight. They and ε are means over polarisations. The film is free-standing and has that mean ε, and the sunlight is AM1.5G. The sphere is far smaller than the wavelength, and a value for a range is a mean over photon energy.", "The lowest plasmon is taken as the first energy at which ε₁ rises through zero with an ε₂ under 2, or under 5 if that zero is sharp. The strongest peak of energy loss can lie far higher. Over 8 eV ε₁ often grazes zero, so the plasmon can be many eV wide, and another zero could have counted. Its energy hasn't been tested against measurement."], "structure": {"origin_choice": 2, "cell": {"a": 3.647, "c": 8.647}, "sites": [["Y", "2c", 0.25, 0.25, 0.3559], ["Ni", "2a", 0.75, 0.25, 0], ["Si", "2c", 0.25, 0.25, 0.8406], ["C", "2c", 0.25, 0.25, 0.6339]], "relaxed_in": "r²SCAN", "starting_structure": "a calculated one from the Alexandria database"}, "values": {"unscreened_plasma_energy_of_free_electrons_eV": 3.54, "least_unscreened_plasma_energy_over_polarisations_eV": 3.47, "polarisation_of_plasmon_and_onset": "none, as they are those of the mean ε", "lowest_plasmon_eV": 17.64, "interband_onset_eV": null, "reflectance_percent": {"450 nm": 39, "550 nm": 41, "633 nm": 40, "650 nm": 42}, "permittivity_at_633_nm": {"ε1": 2.0, "ε2": 11}, "interband_ε2": {"0.5 eV": 6.5, "0.75 eV": 8.6, "1 eV": 21, "1.25 eV": 29, "1.5 eV": 18, "2 eV": 11, "3 eV": 8.2, "5 eV": 6.7}, "colour_CIELAB": {"L*": 70, "a*": -3, "b*": 2, "C*": 4}, "sunlight_absorbed_by_an_opaque_piece_percent": 53, "daylight_through_a_10_nm_film_percent": 37, "width_of_hyperbolic_range_eV": 0.0, "absorption_of_a_small_sphere_in_water_um2_per_um3": {"400 to 700 nm": 19, "700 to 1350 nm": 6.8}, "mean_interband_ε2_from_800_to_2500_nm": 18}, "ground_state": {"method": "r²SCAN", "program": "dft", "energy_above_hull_meV_per_atom": 63, "magnetic_order": "none"}, "notes_on_the_results": {"notes": ["The free electrons' plasma energy is 3.54 eV (3.6 across c and 3.5 along c). The mean ε₁ first rises through zero at 0.67 eV, but with an ε₂ of 11 that is too damped to count as a plasmon. The lowest zero that is sharp, or has little loss, is the plasmon at 17.64 eV.", "Up to 8 eV, the mean ε₂ of the transitions between bands has local peaks of 31 at 1.2 eV and 10 at 3.6 eV. It is already over 1 at 0.3 eV, the lowest energy that is looked at, so no onset is given. A clear window, in which it stays under 1 just above the plasmon, is looked for only where the plasmon lies under 5 eV.", "At 633 nm, by axis, ε is 3.2 + 9.0i across c and −0.36 + 16i along c. Depending on the polarisation, it reflects 35% across c and 51% along c, a contrast of 16 points.", "Between 0.5 and 5 eV, a small sphere of it in water absorbs with its most prominent peak at 3.03 eV, where its cross-section for each volume is 28 μm² per μm³ and ε is 1.9 + 7.8i. By 5 eV that cross-section has risen further, to 52. The sphere's plasmon needs ε₁ near −3.5 and a small ε₂.", "From 1.50 eV to 2.68 eV, ε₁ is negative for one polarisation and positive for another, and that is the widest of several such stretches. But to count as hyperbolic it has to be larger in size than ε₂ in both, and no such range is 0.05 eV wide. Within that stretch it comes nearest at 2.44 eV, where ε is 5.0 + 12i across c and −1.7 + 11i along c."]}, "run_times": {"this_property": ["r²SCAN single point with independent-particle optics (8 atoms, 576 k-points, 94 bands, k·p interpolation between the k-points): 82 s on 4 vCPUs (Intel Xeon)."]}}